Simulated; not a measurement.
{"formula": "Zr2SnC", "space_group": "P6_3/mmc", "property": "the elastic constants, and the bulk, shear and Young's moduli", "method": {"name": "small strains, starting from the crystal as relaxed in PBE", "program": "our DFT code", "run_in": "PBE", "as_run": ["Our DFT code strained the relaxed crystal, in PBE."], "in_general": "The cell is strained slightly along each independent direction, its atoms are relaxed, and the elastic constants are read from the stresses, in the ground state's own method and magnetic order. The moduli are Hill's means for a dense polycrystal at 0 K. They say how a perfect crystal gives at first, and nothing of when it yields or breaks. Our DFT code, VASP or ABINIT gives the forces and stresses, and our own scripts fit the constants to them. Outside our DFT code they also relax the atoms, and they correct VASP's stress for its cutoff."}, "notes": ["Our DFT code strained the relaxed crystal, in PBE."], "values": {"bulk_modulus_in_GPa": 129, "shear_modulus_in_GPa": 81, "Young's_modulus_in_GPa": 201}, "structure": {"cell": {"a": 3.373, "c": 14.748}, "sites": [["Zr", "4f", "1/3", "2/3", 0.5847], ["Sn", "2c", "1/3", "2/3", 0.25], ["C", "2a", 0, 0, 0]], "relaxed_in": "PBE", "starting_structure": "a calculated one from the Materials Project"}, "notes_on_the_results": {"notes": ["Elastic constants in GPa (atoms relaxed under strains of about 2%, x along a and y in the plane of a and b): C₁₁ = 227, C₁₂ = 63.2, C₁₃ = 88.0, C₃₃ = 227, C₄₄ = 88.8.", "A polycrystal, by Hill's mean: bulk modulus 129 GPa, shear modulus 80.8 GPa, Young's modulus 201 GPa, Poisson's ratio 0.24."]}, "run_times": {"this_calculation": ["Our DFT code, PBE relaxation in a fixed cell for the elastic constants, 4 runs (8 atoms, 2,000 k-points): from 15 s (4 steps) to 2.0 min (5 steps) on 16 vCPUs (Intel Xeon), summing to 3.6 min."]}}